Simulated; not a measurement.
{"formula": "MoZn6", "space_group": "Fm-3m", "property": "phonon spectrum", "method": {"name": "harmonic phonons by finite displacements in r²SCAN", "program": "The DFT code for the forces and phonopy 4.13 for the interpolation, with our own scripts for the force constants and sums", "known_error": "In our tests on crystals that r²SCAN makes magnetic metals, the highest optical frequency at Γ, without any longitudinal shift, was typically 4% from the measured one and at worst 19% (12 crystals), but it gave a stable ferromagnet (hcp Co) a large imaginary mode in two programs."}, "notes": ["The force constants are from frozen waves at 3 distinct wavevectors, on a superlattice that is at least 10 Å across.", "The electrons are smeared by 0.15 eV, which weakens any anomaly that comes from the Fermi surface.", "The sums over the modes are given whether or not the crystal survives to each temperature, and leave out anharmonicity, thermal expansion, the electrons' part and the spins' part.", "The k-points can move a metal's low modes far: in our tests a denser mesh raised one by half in one metal, and made a large imaginary one real in another.", "The spectrum is that of this magnetic state, and weak moments that the real metal lacks could hide an instability.", "An instability that the Fermi surface causes between the calculated wavevectors could be missed, as could a weak one to a uniform strain.", "The Debye temperature is that of a Debye spectrum with the same mean frequency, and can lie far from the usual one, which rests on the sound waves.", "The dispersion's lines are in the reciprocal axes of the conventional cell, and run from Γ up to the wave that doubles the primitive cell. A point with * is interpolated, which is least sure for the lowest branches, and can make a real mode imaginary."], "caution": "The crystal's structure or ground state is in some doubt; see the notes after the results.", "values": {"has_imaginary_modes": false, "highest_frequency_cm-1": 252, "optical_frequencies_at_gamma_cm-1": [79, 79, 79, 112, 112, 148, 148, 148, 158, 158, 158, 177, 177, 177, 228, 252, 252, 252], "frequencies_at_zone_boundary_cm-1": {"L": [62, 62, 76, 91, 91, 115, 115, 125, 143, 143, 144, 153, 153, 163, 163, 174, 196, 215, 234, 234, 237], "X": [74, 87, 87, 99, 99, 109, 126, 139, 139, 143, 143, 146, 150, 155, 186, 186, 192, 200, 223, 223, 235]}, "dispersion_cm-1": {"(ζ, 0, 0)": {"ζ = 0": [0, 0, 0, 79, 79, 79, 112, 112, 148, 148, 148, 158, 158, 158, 177, 177, 177, 228, 252, 252, 252], "ζ = 1/4*": [33, 33, 49, 78, 80, 80, 112, 116, 148, 149, 149, 156, 156, 158, 175, 175, 178, 224, 249, 249, 250], "ζ = 1/2*": [62, 62, 77, 83, 83, 92, 110, 125, 149, 149, 149, 152, 152, 156, 174, 174, 183, 214, 241, 241, 246], "ζ = 3/4*": [75, 82, 82, 92, 92, 109, 119, 138, 143, 143, 147, 147, 150, 154, 180, 180, 193, 200, 230, 230, 239], "ζ = 1": [74, 87, 87, 99, 99, 109, 126, 139, 139, 143, 143, 146, 150, 155, 186, 186, 192, 200, 223, 223, 235]}, "(ζ, ζ, 0)": {"ζ = 0": [0, 0, 0, 79, 79, 79, 112, 112, 148, 148, 148, 158, 158, 158, 177, 177, 177, 228, 252, 252, 252], "ζ = 1/4*": [33, 46, 72, 78, 80, 82, 113, 117, 147, 151, 151, 152, 155, 161, 169, 174, 184, 221, 246, 246, 249], "ζ = 1/2*": [62, 81, 83, 84, 86, 112, 118, 127, 131, 148, 150, 154, 157, 163, 167, 172, 201, 201, 234, 237, 237], "ζ = 3/4*": [72, 86, 93, 95, 95, 114, 122, 127, 136, 145, 148, 149, 153, 171, 179, 184, 184, 203, 225, 226, 233], "ζ = 1": [74, 87, 87, 99, 99, 109, 126, 139, 139, 143, 143, 146, 150, 155, 186, 186, 192, 200, 223, 223, 235]}, "(ζ, ζ, ζ)": {"ζ = 0": [0, 0, 0, 79, 79, 79, 112, 112, 148, 148, 148, 158, 158, 158, 177, 177, 177, 228, 252, 252, 252], "ζ = 1/8*": [23, 23, 48, 79, 80, 80, 113, 113, 147, 149, 149, 156, 156, 160, 174, 174, 180, 225, 250, 250, 251], "ζ = 1/4*": [43, 43, 77, 82, 82, 89, 116, 116, 146, 148, 148, 155, 155, 163, 168, 168, 190, 217, 244, 244, 248], "ζ = 3/8*": [57, 57, 76, 87, 87, 116, 117, 117, 143, 143, 145, 157, 157, 162, 162, 168, 203, 208, 237, 237, 242], "ζ = 1/2": [62, 62, 76, 91, 91, 115, 115, 125, 143, 143, 144, 153, 153, 163, 163, 174, 196, 215, 234, 234, 237]}}, "density_of_states": {"bin_width_cm-1": 20, "percent_of_modes": [0, 0, 2, 8, 14, 8, 9, 21, 13, 6, 4, 11, 3]}, "mean_frequency_cm-1": 148, "mean_frequency_by_element_cm-1": {"Mo": 201, "Zn": 139}, "debye_temperature_of_the_mean_frequency_K": 283, "widest_gap_cm-1": 0, "zero_point_energy_meV_per_atom": 27.5, "vibrational_free_energy_meV_per_atom": {"50 K": 27, "100 K": 23, "200 K": 2, "298 K": -30, "600 K": -171, "1000 K": -418}, "vibrational_entropy_J_per_K_mol_atoms": {"50 K": 3.6, "100 K": 12.4, "200 K": 26.5, "298 K": 35.8, "600 K": 52.8, "1000 K": 65.4}, "isochoric_heat_capacity_J_per_K_mol_atoms": {"50 K": 8.1, "100 K": 17.2, "200 K": 22.5, "298 K": 23.8, "600 K": 24.7, "1000 K": 24.8}, "isochoric_specific_heat_at_298_K_J_per_g_K": 0.341, "mean_on_site_force_constant_N_per_m": {"Mo": 243, "Zn": 83}, "rms_displacement_along_one_axis_at_298_K_Å": {"Mo": 0.062, "Zn": 0.096}, "rms_displacement_along_one_axis_at_0_K_Å": {"Mo": 0.032, "Zn": 0.046}}, "structure": {"cell": {"a": 7.62}, "sites": [["Mo", "4a", 0, 0, 0], ["Zn", "24d", 0, 0.25, 0.25]], "relaxed_in": "r²SCAN", "starting_structure": "a calculated one from the Materials Project"}, "ground_state": {"method": "r²SCAN", "program": "dft", "energy_above_hull_meV_per_atom": 4, "magnetic_order": "ferromagnetic"}, "notes_on_the_results": {"notes": ["The zone's boundary is listed only where a wave doubles the cell. The softest mode there has 87% of its kinetic energy on Zn and 13% on Mo, and moves the atoms mostly across the wavevector. Zn moves furthest.", "The spectrum has no gap wider than 6 cm⁻¹.", "The forces are those of its calculated ferromagnetic order at 0 K.", "The remaining notes are on the crystal's structure and ground state.", "DFT often gives a metal weak moments that the real one lacks, so this one's may not be real."]}, "run_times": {"this_property": ["r²SCAN single point (7 atoms, 10×10×10 k-mesh, spin-polarised): 28 s on 4 vCPUs (Intel Xeon).", "r²SCAN single point, 9 runs (spin-polarised): from 31 s (7 atoms, 10×10×10 k-mesh) to 1.7 min (14 atoms, 500 k-points) on 16 vCPUs (AMD EPYC), summing to 9.2 min.", "phonopy, phonon spectrum and thermal properties from given force constants (7 atoms): 2 s on 4 vCPUs (AMD EPYC).", "phonopy, phonon density of states from given force constants (7 atoms): 3 s on 4 vCPUs (AMD EPYC).", "phonopy, phonon dispersion from given force constants (7 atoms): 3 s on 4 vCPUs (AMD EPYC).", "Together these used 2.5 vCPU-hours."]}}